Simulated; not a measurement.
{"material": "amorphous Ga₂O₃ on monolayer MoSe₂", "family": "amorphous insulators on monolayer channels", "design": {"channel": "MoSe2", "host": "Ga", "guest": null, "share": 0.3, "nitrogen": 0}, "what": "one periodic stack of amorphous Ga₂O₃ and monolayer MoSe₂, with two interfaces", "formula": "Ga58Mo12H8O91Se24", "method": "A stack is periodic, with one perfect trigonal prismatic sheet of 12 formula units between the two faces of a film of the insulator. The film was melted and quenched alone by the learned potential PET-MAD, with every mass set to 25 u, and four hydrogens on each face, which extra anions balance (two H₂O in an oxide). Restraints kept it within 21 Å, the anions apart, and each hydrogen on an anion near its face. That potential, with D3's dispersion, laid the sheet on the film and set the stack's height. Then r²SCAN+rVV10 relaxed its atoms for up to about eight steps at Γ, and r²SCAN at one other k-point lined up the sheet and the film's middle by the potentials at their atoms. The insulator's edges are medians over 6 cells of the glass alone, which PET-MAD quenched and r²SCAN relaxed. They are from PBE0 with 1/ε∞ of exact exchange, in one snapshot of PET-MAD's zero-point and 300 K vibrations. The sheet is cut from the 2H crystal, as r²SCAN+rVV10 relaxes that. Its edges are the free sheet's in HSE06, each moved as spin–orbit coupling moves r²SCAN's. The code is our DFT code, but for the crystal, the spin–orbit shifts and the glass's ε∞, which are VASP's.", "check_against_measurements": {"summary": "This method failed its check, against 20 barriers for holes by photoemission on MoS₂ and WS₂ of one or more layers. A change of insulator was 1.31 eV off (root mean square), where 0.5 was allowed and predicting no change gives 1.28. The values were 1.0 eV off, and the worst, one each of TiO₂ and ZnO, 2.5 eV. Three changes of channel on silica were 0.95 eV off, against 0.57. Six conduction edges by internal photoemission were from 0.4 eV too low to 1.4 eV too high. These figures are from before hydrogen was tethered to the anions in the melt. The channel's gap, which the barrier for electrons subtracts, is unchecked, as are the density, the permittivity and the bonds.", "properties": {}}, "caveats": ["The barriers rest on the dipoles of the film's faces, which the potential and the assumed amount of hydrogen set, and the standard errors leave that out. The potential feels no long-range field, and nothing keeps a film unpolarised. So a stack's barriers are for the film's middle, between faces whose own can differ by 2 eV. An insulator that is grown on a sheet may meet it quite differently, and its screening of the sheet's gap isn't included.", "A stack has a gap if r²SCAN gives it over 0.3 eV at its one k-point. The others are averaged in, and the mean is unsound if they are the majority.", "By our own rule, a cell is partly crystallised if its cations' strongest Bragg peak is over half a perfect crystal's. Glassy ones have 0.15 to 0.4 of it, and some lie between.", "The hybrid's gaps of these glasses can miss those of real films by about 2 eV either way. Silica's is 9.9 eV against a measured 8.9 (Afanas'ev and Stesmans, 2000).", "The quick quench leaves defects in some films, such as molecules of water, or silicon with under four anions."], "this_stack": {"electron_barrier_ev": -0.539, "hole_barrier_ev": 3.426, "r2scan_gap_at_one_k_point_ev": 1.24}, "mean_of_all_stacks": {"electron_barrier_ev": -0.38, "hole_barrier_ev": 3.267, "percent_with_a_gap": 100.0}, "partly_crystallised": false, "strongest_bragg_peak_of_the_cations": 0.2, "closest_pair_across_without_hydrogen": {"atoms": "Se–O", "angstrom": 2.66}, "hydrogens_on_no_anion": 0, "oxygens_with_two_or_more_hydrogens": 1, "quench_ps": 15.3, "structure_from_learned_potential": {"lattice_angstrom": [[11.46, 0.0, 0.0], [-5.73, 9.924, 0.0], [0.0, 0.0, 25.448]], "sites_fractional": [["Mo", 0.1672, 0.6675, 0.064], ["Se", 0.833, 0.3328, 0.9991], ["Se", 0.8331, 0.3337, 0.1292], ["Mo", 0.3335, 0.0005, 0.0639], ["Se", 0.0006, 0.6668, 0.9984], ["Se", 0.0011, 0.6712, 0.1267], ["Mo", 0.1665, 0.1651, 0.0647], ["Se", 0.8286, 0.831, 0.9996], ["Se", 0.8362, 0.8347, 0.1299], ["Mo", 0.331, 0.4968, 0.0672], ["Se", 0.9995, 0.1651, 0.9996], ["Se", 1.0, 0.1666, 0.1296], ["Mo", 0.4999, 0.8324, 0.0659], ["Se", 0.168, 0.499, 0.9998], ["Se", 0.1621, 0.4993, 0.13], ["Mo", 0.5004, 0.3326, 0.0656], ["Se", 0.1685, 0.0017, 0.9982], ["Se", 0.1662, 0.9986, 0.129], ["Mo", 0.6666, 0.6651, 0.0668], ["Se", 0.3339, 0.3335, 0.0008], ["Se", 0.332, 0.3295, 0.131], ["Mo", 0.8329, 0.9994, 0.0649], ["Se", 0.4977, 0.661, 0.0041], ["Se", 0.4987, 0.6658, 0.1321], ["Mo", 0.6666, 0.1661, 0.0645], ["Se", 0.3359, 0.8332, 0.9994], ["Se", 0.332, 0.8345, 0.1293], ["Mo", 0.8338, 0.5003, 0.0642], ["Se", 0.5009, 0.1679, 0.9995], ["Se", 0.4996, 0.1648, 0.1296], ["Mo", 0.0009, 0.836, 0.0626], ["Se", 0.6657, 0.5001, 0.0003], ["Se", 0.6689, 0.4986, 0.1309], ["Mo", 0.9988, 0.332, 0.0644], ["Se", 0.6654, 0.9978, 0.0003], ["Se", 0.6673, 0.0007, 0.1304], ["O", 0.4362, 0.2422, 0.7563], ["Ga", 0.1237, 0.2318, 0.5155], ["Ga", 0.7969, 0.4528, 0.7126], ["O", 0.1001, 0.7074, 0.5672], ["O", 0.8016, 0.9636, 0.8525], ["Ga", 0.0094, 0.3505, 0.3309], ["Ga", 0.4234, 0.5566, 0.364], ["O", 0.8746, 0.8525, 0.7653], ["Ga", 0.2674, 0.6699, 0.703], ["O", 0.9051, 0.6084, 0.494], ["O", 0.3998, 0.2907, 0.4523], ["Ga", 0.1012, 0.6802, 0.2452], ["O", 0.4937, 0.6705, 0.6072], ["O", 0.7371, 0.9159, 0.5945], ["Ga", 0.0077, 0.648, 0.6324], ["O", 0.7631, 0.1729, 0.4252], ["O", 0.6173, 0.9807, 0.5215], ["O", 0.5551, 0.8749, 0.8159], ["O", 0.689, 0.7309, 0.6842], ["O", 0.9705, 0.4927, 0.8266], ["O", 0.9508, 0.535, 0.2149], ["O", 0.7071, 0.0139, 0.7197], ["Ga", 0.8879, 0.0966, 0.7033], ["O", 0.3553, 0.192, 0.6453], ["O", 0.1362, 0.2719, 0.4432], ["Ga", 0.5488, 0.8111, 0.5574], ["Ga", 0.7168, 0.0239, 0.7961], ["O", 0.4821, 0.0334, 0.7361], ["O", 0.0605, 0.011, 0.2949], ["O", 0.7681, 0.3038, 0.7553], ["Ga", 0.5796, 0.2098, 0.7419], ["Ga", 0.1828, 0.284, 0.7908], ["Ga", 0.9294, 0.0201, 0.3326], ["Ga", 0.2295, 0.5443, 0.5553], ["Ga", 0.0032, 0.8712, 0.4288], ["Ga", 0.4662, 0.3566, 0.6978], ["O", 0.8386, 0.3155, 0.3113], ["Ga", 0.2618, 0.2415, 0.4005], ["O", 0.9646, 0.2691, 0.6766], ["Ga", 0.3378, 0.3118, 0.588], ["O", 0.118, 0.8416, 0.2578], ["O", 0.9596, 0.508, 0.6831], ["Ga", 0.174, 0.4581, 0.44], ["O", 0.9602, 0.1836, 0.3582], ["O", 0.2272, 0.1565, 0.5344], ["Ga", 0.9035, 0.3117, 0.7999], ["O", 0.2834, 0.9705, 0.5774], ["Ga", 0.219, 0.8217, 0.809], ["O", 0.472, 0.9625, 0.6278], ["Ga", 0.9085, 0.6103, 0.8165], ["O", 0.8461, 0.7961, 0.4694], ["O", 0.3492, 0.7337, 0.5516], ["O", 0.0331, 0.5778, 0.31], ["O", 0.4607, 0.0675, 0.4539], ["O", 0.9821, 0.0074, 0.4026], ["Ga", 0.9512, 0.9867, 0.8168], ["O", 0.321, 0.6445, 0.3471], ["O", 0.5277, 0.7723, 0.9111], ["O", 0.2846, 0.5215, 0.6951], ["O", 0.4461, 0.574, 0.2822], ["Ga", 0.1461, 0.9724, 0.5426], ["O", 0.2099, 0.6841, 0.7669], ["Ga", 0.1654, 0.5568, 0.8208], ["O", 0.1582, 0.397, 0.2874], ["Ga", 0.0118, 0.8428, 0.7277], ["Ga", 0.6029, 0.0209, 0.4511], ["O", 0.5374, 0.2097, 0.5619], ["O", 0.9424, 0.75, 0.6663], ["O", 0.2478, 0.0834, 0.3775], ["O", 0.3606, 0.5332, 0.4383], ["Ga", 0.0164, 0.6032, 0.3796], ["O", 0.0895, 0.3739, 0.803], ["Ga", 0.6481, 0.8041, 0.8602], ["Ga", 0.1558, 0.3633, 0.6658], ["O", 0.1197, 0.5206, 0.4983], ["O", 0.6316, 0.6589, 0.8219], ["Ga", 0.2779, 0.0939, 0.7795], ["O", 0.9365, 0.1308, 0.5066], ["Ga", 0.7905, 0.0669, 0.5538], ["O", 0.9115, 0.1286, 0.7765], ["O", 0.163, 0.2388, 0.6188], ["O", 0.6818, 0.3383, 0.487], ["O", 0.8066, 0.2248, 0.5809], ["O", 0.0161, 0.7788, 0.3721], ["O", 0.5143, 0.5264, 0.738], ["Ga", 0.5752, 0.5812, 0.5784], ["O", 0.0028, 0.9103, 0.8781], ["Ga", 0.2853, 0.8168, 0.5962], ["O", 0.1166, 0.4626, 0.6115], ["O", 0.1123, 0.8689, 0.4828], ["O", 0.727, 0.935, 0.4326], ["Ga", 0.4311, 0.0978, 0.6143], ["Ga", 0.286, 0.5829, 0.2769], ["O", 0.1713, 0.7012, 0.4253], ["O", 0.5924, 0.6997, 0.3814], ["Ga", 0.6708, 0.7385, 0.4501], ["Ga", 0.8802, 0.7364, 0.5315], ["Ga", 0.6429, 0.8763, 0.3654], ["O", 0.7566, 0.6676, 0.5857], ["O", 0.8472, 0.6511, 0.876], ["Ga", 0.4083, 0.7644, 0.8625], ["O", 0.6273, 0.5495, 0.4498], ["Ga", 0.4923, 0.2216, 0.4898], ["O", 0.786, 0.5677, 0.7609], ["Ga", 0.4492, 0.5232, 0.8073], ["O", 0.4558, 0.451, 0.6405], ["O", 0.6249, 0.3419, 0.6863], ["O", 0.303, 0.9934, 0.827], ["Ga", 0.1589, 0.117, 0.6718], ["Ga", 0.9311, 0.371, 0.6261], ["Ga", 0.8562, 0.4669, 0.2748], ["O", 0.2307, 0.7236, 0.8666], ["O", 0.3148, 0.3743, 0.3519], ["Ga", 0.5356, 0.9436, 0.6928], ["O", 0.5693, 0.6915, 0.5121], ["Ga", 0.4503, 0.4657, 0.4785], ["O", 0.2647, 0.4059, 0.5372], ["O", 0.9782, 0.8896, 0.5727], ["O", 0.3476, 0.5988, 0.8283], ["O", 0.3115, 0.9172, 0.3452], ["O", 0.7102, 0.4799, 0.2881], ["O", 0.5672, 0.2191, 0.3609], ["Ga", 0.7554, 0.5015, 0.4522], ["Ga", 0.8997, 0.1112, 0.4298], ["O", 0.9609, 0.0034, 0.6709], ["O", 0.1968, 0.7425, 0.6586], ["O", 0.8494, 0.4643, 0.5958], ["O", 0.8322, 0.4744, 0.3944], ["O", 0.2557, 0.677, 0.2303], ["Ga", 0.4106, 0.0823, 0.3821], ["O", 0.1776, 0.998, 0.7181], ["Ga", 0.0938, 0.6769, 0.494], ["Ga", 0.4877, 0.626, 0.6788], ["O", 0.7567, 0.1793, 0.8411], ["O", 0.131, 0.1076, 0.8087], ["Ga", 0.7412, 0.2844, 0.375], ["O", 0.7558, 0.9312, 0.3111], ["O", 0.0536, 0.4487, 0.392], ["O", 0.2002, 0.2633, 0.7183], ["O", 0.4938, 0.4178, 0.5435], ["O", 0.3394, 0.3545, 0.8264], ["O", 0.5047, 0.897, 0.3959], ["Ga", 0.7113, 0.6823, 0.7512], ["O", 0.0449, 0.7717, 0.7891], ["Ga", 0.3224, 0.7851, 0.3815], ["Ga", 0.1474, 0.9097, 0.3245], ["O", 0.4546, 0.7645, 0.7035], ["Ga", 0.8341, 0.8328, 0.6316], ["Ga", 0.7253, 0.3246, 0.5563], ["H", 0.0336, 0.9592, 0.2624], ["H", 0.216, 0.3693, 0.3097], ["H", 0.6924, 0.524, 0.2596], ["H", 0.5251, 0.6564, 0.2714], ["H", 0.0964, 0.9343, 0.8741], ["H", 0.9446, 0.8084, 0.8807], ["H", 0.7794, 0.1526, 0.8739], ["H", 0.7563, 0.6315, 0.8682]]}, "structure_after_r2scan": {"lattice_angstrom": [[11.46, 0.0, 0.0], [-5.73, 9.924, 0.0], [0.0, 0.0, 25.448]], "sites_fractional": [["Mo", 0.2165, 0.6695, 0.0597], ["Se", 0.8809, 0.3352, 0.9947], ["Se", 0.8816, 0.3353, 0.1257], ["Mo", 0.3806, 0.0013, 0.0602], ["Se", 0.0484, 0.6693, 0.9948], ["Se", 0.0512, 0.6713, 0.124], ["Mo", 0.2145, 0.1682, 0.0604], ["Se", 0.8769, 0.8327, 0.9973], ["Se", 0.8845, 0.8376, 0.1273], ["Mo", 0.3802, 0.5002, 0.0619], ["Se", 0.047, 0.1675, 0.9952], ["Se", 0.0483, 0.1696, 0.1258], ["Mo", 0.5482, 0.8351, 0.0615], ["Se", 0.2166, 0.5019, 0.9949], ["Se", 0.2126, 0.5018, 0.1258], ["Mo", 0.5475, 0.3347, 0.0613], ["Se", 0.2147, 0.0023, 0.9946], ["Se", 0.215, 0.0021, 0.1259], ["Mo", 0.7154, 0.6668, 0.0639], ["Se", 0.3817, 0.3358, 0.9957], ["Se", 0.38, 0.3332, 0.1267], ["Mo", 0.8805, 0.0022, 0.0612], ["Se", 0.5509, 0.6659, 0.9992], ["Se", 0.5463, 0.6676, 0.128], ["Mo", 0.715, 0.1686, 0.0604], ["Se", 0.3839, 0.8361, 0.9953], ["Se", 0.3806, 0.8355, 0.1259], ["Mo", 0.882, 0.5018, 0.0606], ["Se", 0.5479, 0.169, 0.9954], ["Se", 0.5474, 0.1668, 0.1259], ["Mo", 0.0488, 0.8369, 0.0602], ["Se", 0.714, 0.5025, 0.9967], ["Se", 0.7161, 0.4985, 0.1275], ["Mo", 0.0477, 0.3354, 0.0601], ["Se", 0.7136, 0.0005, 0.9955], ["Se", 0.7146, 0.0031, 0.1265], ["O", 0.431, 0.2465, 0.756], ["Ga", 0.1139, 0.2285, 0.5169], ["Ga", 0.7915, 0.4593, 0.714], ["O", 0.0879, 0.7068, 0.5674], ["O", 0.793, 0.9532, 0.8535], ["Ga", 0.9948, 0.3506, 0.331], ["Ga", 0.4103, 0.5546, 0.3644], ["O", 0.8626, 0.8489, 0.765], ["Ga", 0.2591, 0.6692, 0.7044], ["O", 0.8926, 0.6068, 0.495], ["O", 0.3871, 0.2848, 0.4529], ["Ga", 0.0839, 0.6794, 0.2439], ["O", 0.4784, 0.672, 0.6079], ["O", 0.7257, 0.9192, 0.5976], ["Ga", 0.9996, 0.6454, 0.6333], ["O", 0.7528, 0.1742, 0.4267], ["O", 0.6103, 0.9833, 0.5215], ["O", 0.5515, 0.8838, 0.818], ["O", 0.678, 0.7318, 0.6839], ["O", 0.958, 0.5051, 0.83], ["O", 0.926, 0.5399, 0.2168], ["O", 0.7003, 0.0196, 0.7223], ["Ga", 0.8818, 0.0948, 0.7048], ["O", 0.3491, 0.1951, 0.6471], ["O", 0.1239, 0.269, 0.4446], ["Ga", 0.5334, 0.8177, 0.5602], ["Ga", 0.7197, 0.023, 0.7993], ["O", 0.4744, 0.0527, 0.709], ["O", 0.0514, 0.0122, 0.297], ["O", 0.7545, 0.3067, 0.7578], ["Ga", 0.5716, 0.2136, 0.7391], ["Ga", 0.1539, 0.2738, 0.7905], ["Ga", 0.9188, 0.0203, 0.3339], ["Ga", 0.2182, 0.5398, 0.5547], ["Ga", 0.9953, 0.8739, 0.4307], ["Ga", 0.461, 0.3589, 0.6956], ["O", 0.8243, 0.3182, 0.3126], ["Ga", 0.2469, 0.2371, 0.4012], ["O", 0.9524, 0.265, 0.6765], ["Ga", 0.3321, 0.3096, 0.5886], ["O", 0.1094, 0.8436, 0.2593], ["O", 0.9507, 0.5045, 0.6839], ["Ga", 0.1605, 0.4542, 0.4403], ["O", 0.9479, 0.184, 0.3588], ["O", 0.2196, 0.1538, 0.5354], ["Ga", 0.8872, 0.3288, 0.8057], ["O", 0.2692, 0.9689, 0.5878], ["Ga", 0.2101, 0.8236, 0.8065], ["O", 0.4696, 0.9413, 0.6199], ["Ga", 0.8989, 0.6256, 0.8188], ["O", 0.8357, 0.7968, 0.4702], ["O", 0.3332, 0.7285, 0.5482], ["O", 0.02, 0.5787, 0.3114], ["O", 0.4488, 0.065, 0.4565], ["O", 0.9724, 0.0091, 0.4041], ["Ga", 0.9453, 0.9793, 0.8177], ["O", 0.3086, 0.6436, 0.3479], ["O", 0.5043, 0.7474, 0.9079], ["O", 0.2744, 0.5202, 0.6944], ["O", 0.4304, 0.5708, 0.2835], ["Ga", 0.1392, 0.9702, 0.5465], ["O", 0.178, 0.6774, 0.7635], ["Ga", 0.1516, 0.559, 0.8194], ["O", 0.1444, 0.3977, 0.288], ["Ga", 0.0008, 0.8443, 0.7269], ["Ga", 0.5933, 0.0215, 0.4517], ["O", 0.5214, 0.2023, 0.5675], ["O", 0.9314, 0.7442, 0.6672], ["O", 0.2333, 0.078, 0.3808], ["O", 0.3478, 0.5304, 0.4391], ["Ga", 0.0035, 0.6023, 0.381], ["O", 0.0672, 0.3731, 0.8032], ["Ga", 0.6368, 0.7958, 0.8609], ["Ga", 0.1439, 0.3613, 0.6655], ["O", 0.1048, 0.5142, 0.4988], ["O", 0.6123, 0.6556, 0.818], ["Ga", 0.2711, 0.0975, 0.7774], ["O", 0.9262, 0.1301, 0.5081], ["Ga", 0.7803, 0.0674, 0.555], ["O", 0.9118, 0.1152, 0.7774], ["O", 0.1554, 0.2389, 0.6183], ["O", 0.6642, 0.3361, 0.4907], ["O", 0.7919, 0.2226, 0.5829], ["O", 0.0057, 0.7793, 0.3743], ["O", 0.5022, 0.5223, 0.7356], ["Ga", 0.5623, 0.5872, 0.5757], ["O", 0.0004, 0.9261, 0.8841], ["Ga", 0.2747, 0.8119, 0.5949], ["O", 0.1041, 0.4576, 0.6108], ["O", 0.1013, 0.8692, 0.4858], ["O", 0.7166, 0.9353, 0.4331], ["Ga", 0.4266, 0.088, 0.6242], ["Ga", 0.2727, 0.5843, 0.2769], ["O", 0.1589, 0.7003, 0.427], ["O", 0.5778, 0.698, 0.3837], ["Ga", 0.6591, 0.7391, 0.4521], ["Ga", 0.8712, 0.7374, 0.5321], ["Ga", 0.6302, 0.8739, 0.3665], ["O", 0.7435, 0.67, 0.5853], ["O", 0.8462, 0.6732, 0.8782], ["Ga", 0.3994, 0.7641, 0.8592], ["O", 0.6147, 0.5497, 0.4527], ["Ga", 0.4759, 0.2156, 0.494], ["O", 0.7794, 0.5724, 0.7622], ["Ga", 0.4306, 0.5207, 0.8035], ["O", 0.4458, 0.4529, 0.6389], ["O", 0.6226, 0.3519, 0.6855], ["O", 0.3238, 0.9975, 0.8136], ["Ga", 0.1494, 0.1165, 0.6709], ["Ga", 0.9193, 0.3681, 0.6267], ["Ga", 0.8404, 0.4742, 0.278], ["O", 0.2233, 0.7276, 0.8636], ["O", 0.3033, 0.3714, 0.3535], ["Ga", 0.5368, 0.9396, 0.6875], ["O", 0.5607, 0.7, 0.5145], ["Ga", 0.4349, 0.4577, 0.4777], ["O", 0.2555, 0.4031, 0.5369], ["O", 0.9676, 0.8891, 0.574], ["O", 0.3345, 0.6059, 0.8183], ["O", 0.2999, 0.9154, 0.3469], ["O", 0.7055, 0.5001, 0.2988], ["O", 0.5538, 0.2155, 0.3628], ["Ga", 0.7407, 0.4983, 0.4547], ["Ga", 0.8889, 0.1115, 0.4306], ["O", 0.9508, 0.9995, 0.6709], ["O", 0.1892, 0.7361, 0.6573], ["O", 0.8399, 0.4643, 0.5964], ["O", 0.8199, 0.4722, 0.3976], ["O", 0.2379, 0.6747, 0.2304], ["Ga", 0.3975, 0.079, 0.3847], ["O", 0.1675, 0.9979, 0.7168], ["Ga", 0.08, 0.6708, 0.495], ["Ga", 0.4761, 0.6244, 0.6784], ["O", 0.7574, 0.1797, 0.8431], ["O", 0.1266, 0.1033, 0.8097], ["Ga", 0.7288, 0.2843, 0.3764], ["O", 0.7452, 0.9301, 0.3131], ["O", 0.0415, 0.4476, 0.3925], ["O", 0.1763, 0.256, 0.7184], ["O", 0.4845, 0.4186, 0.5433], ["O", 0.3157, 0.3544, 0.8234], ["O", 0.4928, 0.8967, 0.3971], ["Ga", 0.6985, 0.6813, 0.751], ["O", 0.0374, 0.7873, 0.7929], ["Ga", 0.3102, 0.7829, 0.3829], ["Ga", 0.1357, 0.9082, 0.3259], ["O", 0.4466, 0.7647, 0.7074], ["Ga", 0.8219, 0.8326, 0.6312], ["Ga", 0.7083, 0.3214, 0.5598], ["H", 0.0282, 0.9651, 0.2634], ["H", 0.2004, 0.3668, 0.3085], ["H", 0.6383, 0.4738, 0.2718], ["H", 0.5131, 0.6451, 0.2702], ["H", 0.0951, 0.9538, 0.8865], ["H", 0.9431, 0.8267, 0.8909], ["H", 0.7787, 0.1606, 0.8778], ["H", 0.7596, 0.6086, 0.8925]]}, "definitions": "The barrier for holes is the channel's valence edge less the insulator's, and that for electrons is the insulator's conduction edge less the channel's. By our own rule, the glass's valence edge passes over one filled level for every 20 anions, which in oxides usually puts it 0.2 to 0.7 eV under the highest, and with nitrogen can put it further. Its conduction edge passes over up to as many empty levels that are spread over fewer than ten atoms.", "run_times": ["r²SCAN and HSE06 on the channel in our DFT code, 2 runs (3 to 12 atoms): 10 to 58 s each on 16 vCPUs (AMD EPYC).", "melt, quench and vibrations of the glass with PET-MAD, 6 runs (125 atoms): 2,142 to 2,286 s each on 4 vCPUs (AMD EPYC).", "r²SCAN relaxation of the glass in our DFT code, 6 runs (125 atoms): 135 to 645 s each on 16 vCPUs (AMD EPYC, Intel Xeon).", "levels of the glass in our DFT code, once with HSE06 and twice with dielectric-dependent PBE0, 6 runs (125 atoms): 434 to 827 s each on 16 vCPUs (AMD EPYC).", "melt and quench of the film with PET-MAD, 16 runs (157 atoms): 2,646 to 3,785 s each on 4 vCPUs (AMD EPYC).", "relaxation of the sheet on the film with PET-MAD and D3, 16 runs (193 atoms): 427 to 853 s each on 4 vCPUs (AMD EPYC, Intel Xeon).", "r²SCAN+rVV10 relaxation of the stack in our DFT code, 15 runs (193 atoms): 81 to 171 s each on 16 vCPUs (AMD EPYC, Intel Xeon).", "r²SCAN+rVV10 relaxation of the stack in our DFT code, with no result as it stopped with an error, 2 runs: 254 to 719 s each on 16 vCPUs (AMD EPYC, Intel Xeon)."]}